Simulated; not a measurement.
{"material": "amorphous B₇₅N₁₅Si₁₀ at 2.356 g/cm³", "nominal_atomic_percent": {"B": 75.0, "N": 15.0, "Si": 10.0}, "how_its_cells_were_made": "Learned potentials (NEPs) cooled 6 melts of about 100 atoms (starting temperature 2700 to 3600 K) at 6 to 130 K/ps, at the stated density. Of several coolings of each, the amorphous one of lowest energy was annealed by the learned potential PET-MAD. The amorphous ones were 6 from NEP89. VASP, in r²SCAN+rVV10 without spin, then relaxed each glass's atoms at 0 K. Springs hindered gas molecules from forming while it was hot. The density is an input. So fast a quench leaves far more dangling bonds than a real film has, and the composition may really crystallise or unmix.", "cell": "Number 3 of 6. One cell's values scatter about the glass's.", "atoms_in_the_cell": {"B": 75, "N": 15, "Si": 10}, "structure": {"method": "A learned potential's quench, last relaxed in r²SCAN+rVV10 by our DFT code.", "cubic_cell_side_angstrom": 9.717, "positions_angstrom": {"B": [[1.72, 9.7, 6.82], [9.3, 5.93, 0.27], [4.85, 4.06, 4.48], [5.89, 3.16, 2.3], [2.55, 7.65, 0.66], [9.5, 8.33, 2.49], [8.02, 7.65, 6.97], [3.7, 8.54, 3.64], [9.23, 8.5, 8.14], [2.99, 1.48, 2.69], [8.99, 3.06, 9.22], [5.01, 7.25, 3.25], [6.72, 4.57, 8.66], [4.45, 5.66, 3.91], [2.25, 2.14, 0.12], [1.26, 8.54, 9.51], [5.53, 6.67, 8.11], [3.85, 7.94, 1.98], [0.93, 7.81, 1.37], [8.87, 5.76, 4.21], [4.24, 6.09, 2.21], [8.87, 9.11, 3.91], [2.36, 3.31, 2.95], [2.54, 7.27, 8.57], [2.99, 5.03, 3.17], [0.75, 0.12, 8.27], [2.86, 4.15, 6.41], [6.76, 8.31, 5.95], [7.06, 9.7, 3.34], [3.23, 2.7, 1.48], [7.48, 3.44, 0.16], [7.44, 2.79, 7.13], [3.68, 9.65, 2.32], [8.52, 8.99, 0.91], [2.56, 5.86, 9.69], [6.04, 0.17, 8.22], [6.57, 7.91, 2.99], [7.76, 1.85, 8.54], [8.41, 4.7, 9.19], [0.62, 3.83, 3.35], [4.12, 7.21, 4.83], [1.48, 3.45, 1.37], [5.06, 3.5, 6.98], [7.4, 8.39, 4.43], [9.03, 1.32, 6.25], [9.68, 7.53, 6.69], [6.17, 9.64, 0.32], [8.47, 3.42, 4.89], [4.14, 7.67, 8.02], [7.08, 5.18, 6.11], [9.46, 0.71, 1.03], [6.95, 9.05, 1.66], [2.05, 6.27, 1.67], [1.27, 8.22, 7.59], [3.84, 0.6, 3.91], [4.0, 9.1, 0.74], [9.32, 7.72, 9.71], [8.48, 0.16, 2.33], [2.21, 1.64, 4.16], [6.59, 6.71, 6.71], [1.24, 0.68, 0.19], [3.11, 1.22, 5.41], [8.84, 0.6, 7.85], [2.89, 0.84, 1.09], [5.03, 7.52, 6.3], [2.84, 5.95, 4.71], [1.17, 5.05, 0.72], [0.39, 2.28, 0.56], [4.96, 8.81, 9.04], [6.14, 0.23, 6.37], [1.11, 8.47, 5.84], [3.01, 2.74, 8.41], [1.58, 6.04, 3.39], [8.46, 7.33, 3.6], [7.54, 9.4, 7.17]], "N": [[2.19, 3.51, 7.55], [5.6, 3.01, 3.75], [4.47, 2.89, 8.17], [8.28, 2.53, 6.01], [4.73, 3.32, 1.19], [3.07, 0.63, 6.68], [0.4, 5.21, 3.7], [6.54, 4.0, 7.08], [8.06, 4.82, 5.07], [6.41, 1.2, 9.24], [4.23, 3.72, 5.85], [7.19, 3.03, 1.63], [5.65, 5.55, 9.01], [2.29, 5.35, 5.94], [9.21, 2.94, 3.68]], "Si": [[1.17, 6.04, 7.08], [4.4, 9.4, 7.13], [8.0, 7.03, 1.59], [0.83, 4.34, 8.52], [8.69, 2.26, 2.2], [2.05, 7.76, 4.32], [4.42, 5.21, 0.51], [5.73, 1.24, 4.39], [5.57, 2.72, 9.44], [0.57, 0.55, 4.93]]}}, "density": {"method": "It's an input.", "g_per_cm3": 2.36}, "pressure": {"method": "The static pressure at that density, in r²SCAN+rVV10 by our DFT code.", "known_error": "It was within 1.5 GPa of VASP's in 19 films. It depends on the quench, and isn't a prediction of a deposited film's stress.", "gpa": -5.6}, "thermal_conductivity": {"method": "Calculated by the harmonic theory of Allen and Feldman, in r²SCAN+rVV10 without spin, by our plane-wave PAW DFT code. That relaxed the cell's atoms again at its volume, to 0.003 eV/Å, and found its force constants by perturbation theory, at 500 eV and the k-point (¼, ¼, ¼). They were interpolated to 4×4×4 wavevectors. The long-ranged forces of the Born charges are left out in this cell, and the levels there are smeared by 0.05 eV. A mode's diffusivity sums its couplings to the others by the heat flux, and we gave that sum's delta function a Gaussian's standard deviation of 2 meV, which is four spacings of the lower half of the modes. The modes have Bose–Einstein statistics, and the structure is frozen at every temperature. Anharmonicity, the long free paths of sound waves, any electrons' heat and a film's interfaces are left out.", "known_error": "It failed its check, and can read far too low. For 17 films of silicon nitride, silicon and carbon at room temperature, it gave a median 0.7 of the measured value, and 0.4 to 1.0 for eight in ten. It told them apart no better than one constant does. Hydrogenated silicon came out at a third of the measured value, and a bulk diamond-like carbon at under a tenth. Three carbon films read 0.8 to 1.5 at room temperature, and 0.4 to 0.9 at 100 K.", "cautions": ["Some of these results are doubtful; see the notes after them."], "at_300_k_w_per_m_k": 1.32, "along_x_y_and_z_at_300_k_w_per_m_k": [1.31, 1.25, 1.4], "by_temperature_w_per_m_k": {"100 K": 0.444, "150 K": 0.738, "200 K": 0.985, "250 K": 1.18, "300 K": 1.32, "400 K": 1.51, "500 K": 1.62, "600 K": 1.69}, "notes_on_the_results": {"cautions": ["In this cell, halving or doubling the Gaussian changes the value at 100 K by 25%.", "Its response to a field was very uneven, or off by over 10% by the program's estimate, so it was run again without the field."]}}, "run_times": ["r²SCAN+rVV10 relaxation, perturbation theory with a field and Allen–Feldman sums in our DFT code (100 atoms): 410 s on 16 vCPUs (AMD EPYC).", "r²SCAN+rVV10 relaxation, perturbation theory and Allen–Feldman sums in our DFT code (100 atoms): 291 s on 16 vCPUs (AMD EPYC)."]}